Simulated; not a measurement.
{"formula": "La2CuIn8", "space_group": "P4/mmm", "property": "plasma frequency and Fermi velocity", "method": {"name": "r²SCAN", "program": "The DFT code and BoltzTraP2 26.3.1", "known_error": "In our tests on 28 metals, its plasma frequencies missed the measured ones by 13% in the median and were mostly too high, most of all in the magnets Fe and FeSn, at 1.7 and 2.6 times the measured."}, "notes": ["BoltzTraP2 interpolated the bands from 3248 irreducible k-points. The sums over the Fermi surface are at 300 K, without spin–orbit coupling. The plasma frequency is Drude's, unscreened. All electrons are taken to have one mean free path λ, which isn't calculated. Correlations that make electrons heavier are left out."], "structure": {"cell": {"a": 4.768, "c": 12.307}, "sites": [["La", "2g", 0, 0, 0.308], ["Cu", "1a", 0, 0, 0], ["In", "2e", 0, 0.5, 0.5], ["In", "2h", 0.5, 0.5, 0.3049], ["In", "4i", 0, 0.5, 0.1195]], "relaxed_in": "r²SCAN", "starting_structure": "a calculated one from the Alexandria database"}, "values": {"plasma_frequency_eV": 4.53, "rms_fermi_velocity_1e5_m_per_s": 6.97, "resistivity_times_mean_free_path_1e-16_ohm_m2": 18.0, "lowest_plasma_frequency_eV": 3.68, "highest_plasma_frequency_eV": 4.91, "resistivity_times_mean_free_path_along_best_axis_1e-16_ohm_m2": 15.9, "resistivity_times_mean_free_path_along_worst_axis_1e-16_ohm_m2": 24.5}, "ground_state": {"method": "r²SCAN", "program": "dft", "energy_above_hull_meV_per_atom": 17, "magnetic_order": "none"}, "notes_on_the_results": {"notes": ["The plasma frequency is 4.91 eV in the ab plane and 3.68 along c, with a root mean square of 4.53. On their own k-mesh, these sums have 0.41 states per eV and atom at the Fermi level.", "The resistivity times λ is 15.9 × 10⁻¹⁶ Ω m² in the ab plane and 24.5 along c, with a harmonic mean of 18.0."]}, "run_times": {"this_property": ["r²SCAN single point with band energies (11 atoms, 192 k-points, bands at 40 k-points): 24 s on 4 vCPUs (AMD EPYC).", "r²SCAN single point with band energies, 11 runs (11 atoms, 192 k-points): from 11 s (bands at 84 k-points) to 66 s (bands at 1,624 k-points) on 16 vCPUs (AMD EPYC), summing to 5.4 min.", "BoltzTraP2, band interpolation and Boltzmann transport, 5 runs (11 atoms, 5 bands): from 7 s (40 irreducible k-points) to 23 s (1,245 irreducible k-points) on 4 vCPUs (AMD EPYC), summing to 57 s.", "BoltzTraP2, band interpolation and Boltzmann transport (11 atoms, 5 bands, 3,248 irreducible k-points): 79 s on 32 vCPUs (AMD EPYC).", "Together these used 2.2 vCPU-hours."]}}